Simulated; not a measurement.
{"formula": "CeMgNi2As2", "space_group": "P-3m1", "property": "Bader charges", "method": {"name": "r²SCAN, with Bader's analysis of the density", "program": "our DFT code", "known_error": "In our tests on over 100 crystals, our DFT code's and VASP's mean charges of an element differed by 0.01 e in the median, and by about 0.3 e at most, in perchlorates, where our DFT code's match a calculation with all the electrons."}, "notes": ["A Bader charge is not an oxidation state: in a salt it's usually smaller, and in an alloy it also counts how the atoms share the space.", "Our own script averages the atoms' charges, and gives any maximum of the density on a bond between two like atoms of a non-metal or metalloid to those atoms.", "Electrons between the atoms, as in an electride, count as an atom's unless the density has a maximum there.", "The remaining notes are on the crystal's structure and ground state.", "r²SCAN leaves the 4f electron of trivalent Ce at the Fermi level, which can make an insulator a metal. A partly filled 4f shell has several states in r²SCAN, and a calculation can end in one that is up to 0.1 eV per atom above the lowest.", "r²SCAN can give a metal moments that are too large, or that the real one lacks, and can choose the wrong order."], "structure": {"cell": {"a": 4.105, "c": 6.925}, "sites": [["Ce", "1a", 0, 0, 0], ["Mg", "1b", 0, 0, 0.5], ["Ni", "2d", "1/3", "2/3", 0.325], ["As", "2d", "1/3", "2/3", 0.7254]], "relaxed_in": "r²SCAN", "starting_structure": "a calculated one from the Alexandria database"}, "values": {"mean_charges_e": {"Ce": 1.52, "Mg": 1.63, "Ni": -0.41, "As": -1.17}, "mean_basin_volumes_Å3": {"Ce": 20.4, "Mg": 5.3, "Ni": 15.3, "As": 22.4}}, "ground_state": {"method": "r²SCAN", "program": "our DFT code", "energy_above_hull_meV_per_atom": 23, "magnetic_order": "antiferromagnetic"}, "run_times": {"this_property": ["Our DFT code, r²SCAN single point with Bader charges (12 atoms, 504 k-points, spin-polarised): 92 s on 16 vCPUs (Intel Xeon)."]}}